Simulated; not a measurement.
{"material": "Sn(100) on Al-ended V₂AlC(0001) (211 MAX structure)", "family": "metal films on conducting carbides and nitrides", "design": {"metal": "Sn(100)", "substrate": "V2AlC(0001):Al"}, "interface": "Sn(100) on Al-ended V₂AlC(0001) (211 MAX structure)", "metal_structure": "β-tin", "model": "A clean film on a clean face, at 0 K. It is strained to a common cell with at least six of its atoms to a layer, and never to a smaller one or a multiple of that, even where the two lattices match, so it usually meets the face at many different sites. The work of adhesion is the work to part them, or twice the metal's surface energy if that is less. The contact angle follows from it by the Young–Dupré equation.", "method": "r²SCAN+rVV10 with PAW at 450 eV, in the DFT code. The learned potential PET-MAD searched for the face's reconstruction and the film's placing, and DFT relaxed the lowest that it found, with the ceramic's lower half held and the film's outer layers rigid. There is no dipole correction. Each material's crystal and surface energy, and an insulator's band edges, were calculated once beforehand, and aren't among this design's timed runs.", "check_against_measurements": {"summary": "The work of adhesion was compared with published wetting, mostly read at second hand (Samsonov 1980, Xiao 1996, Nicholas 1998, Frage 2002, and others). Nearly all is of liquid drops, whose works were divided by 0.78, the median ratio of the liquids' measured tensions to the calculated surface energies. Only six pairs on these crystals were scored, too few for a verdict. Changes between Ag, Cu, Co and Ni on TiN were 0.89 J/m² off, against 1.68 for predicting none. The one change of substrate was 2.7 J/m² off, against a single doubtful angle for Co on ZrN, so the least change is supported only for a change of metal. On TiN and TiC, Ag, Cu, Co and Sn came out 0.5 to 1.2 J/m² too high. Pairs that reacted in the laboratory or were disputed were left out, though some are allowed here, such as Co on TiC. The angle was not scored, and the height is unchecked. Those six are all on the rock salt structure. Two that were found later, Cu on Mo₂C and Ag on Ti₂SnC, were missed by 0.1 and 0.2 J/m². The second was calculated to wet fully, so its value is just twice silver's surface energy. The other structures are unchecked, as are films of Sb, Bi and compounds.", "properties": {"work of adhesion": {"bar": "missed, with an error in a change of 1.30 J/m² where at most 0.45 was allowed, on 4 independent changes where 8 were needed", "least_change_taken_as_resolved": "1.5 J/m²"}}}, "warnings": ["This face's ending names its highest atoms, or an ionic crystal's highest cation, which needn't make up its whole outer plane."], "work_of_adhesion_J_per_m2": 1.19, "work_to_part_J_per_m2": 1.73, "work_to_part_before_sides_relax_J_per_m2": 1.76, "work_to_part_by_PET_MAD_J_per_m2": 1.3, "contact_angle_degrees": 0, "metal_surface_energy_J_per_m2": 0.59, "ceramic_surface_energy_mean_of_both_faces_J_per_m2": 2.72, "first_layer_above_highest_ceramic_atom_angstrom": 2.56, "first_layer_to_nearest_ceramic_atom": {"Sn–Al": {"least_angstrom": 2.74, "mean_angstrom": 2.88}, "Sn–V": {"least_angstrom": 4.63, "mean_angstrom": 4.84}, "Sn–C": {"least_angstrom": 5.75, "mean_angstrom": 5.93}}, "in_the_top_angstrom_of_a_cell_of_the_bare_face": "1 Al", "area_angstrom2": 57.5, "film_principal_strains": [0.054, -0.0183], "angle_as_laid_between_film_shortest_in_plane_bond_and_face_shortest_repeat_degrees": 16.1, "k_mesh": [5, 3, 1], "crystals": ["V₂AlC is indexed in P63/mmc, with a = 2.880 Å, c = 13.098 Å, as DFT relaxed it. It started from the Materials Project's entry mp-1025497, which PET-MAD relaxed first."], "structure_relaxed_by_PET_MAD": {"cell_angstrom": [[5.76, 0.0, 0.0], [0.0, 9.977, 0.0], [0.0, 0.0, 33.419]], "elements": ["Al", "Al", "Al", "Al", "Al", "Al", "Al", "Al", "V", "V", "V", "V", "V", "V", "V", "V", "C", "C", "C", "C", "C", "C", "C", "C", "V", "V", "V", "V", "V", "V", "V", "V", "Al", "Al", "Al", "Al", "Al", "Al", "Al", "Al", "V", "V", "V", "V", "V", "V", "V", "V", "C", "C", "C", "C", "C", "C", "C", "C", "V", "V", "V", "V", "V", "V", "V", "V", "Sn", "Sn", "Sn", "Sn", "Sn", "Sn", "Sn", "Sn", "Sn", "Sn", "Sn", "Sn", "Sn", "Sn", "Sn", "Sn", "Sn", "Sn", "Sn", "Sn", "Sn", "Sn", "Sn", "Sn"], "positions_angstrom": [[0.01, 3.367, 16.424], [1.427, 5.806, 16.41], [0.009, 8.306, 16.373], [1.476, 0.82, 16.435], [2.891, 3.337, 16.373], [4.352, 5.808, 16.413], [2.889, 8.33, 16.422], [4.3, 0.814, 16.431], [1.444, 4.16, 14.303], [2.886, 6.65, 14.269], [1.452, 9.148, 14.307], [2.887, 1.659, 14.308], [4.332, 4.162, 14.304], [5.766, 6.647, 14.3], [4.323, 9.146, 14.306], [5.766, 1.664, 14.278], [5.765, 4.989, 13.154], [1.442, 7.485, 13.156], [5.764, -0.001, 13.161], [1.446, 2.494, 13.16], [2.885, 4.986, 13.154], [4.326, 7.485, 13.155], [2.885, 0.001, 13.159], [4.323, 2.495, 13.16], [0.004, 3.324, 12.028], [1.442, 5.818, 12.025], [0.004, 8.314, 12.03], [1.445, 0.829, 12.03], [2.884, 3.322, 12.031], [4.325, 5.817, 12.025], [2.883, 8.316, 12.027], [4.323, 0.829, 12.03], [1.44, 4.157, 9.853], [2.88, 6.651, 9.853], [1.44, 9.145, 9.853], [2.88, 1.663, 9.853], [4.32, 4.157, 9.853], [0.0, 6.651, 9.853], [4.32, 9.145, 9.853], [0.0, 1.663, 9.853], [5.758, 3.327, 7.694], [1.438, 5.821, 7.694], [5.758, 8.315, 7.694], [1.438, 0.833, 7.694], [2.878, 3.327, 7.694], [4.318, 5.821, 7.694], [2.878, 8.315, 7.694], [4.318, 0.833, 7.694], [5.758, 4.99, 6.545], [1.438, 7.484, 6.545], [5.758, 0.002, 6.545], [1.438, 2.496, 6.545], [2.878, 4.99, 6.545], [4.318, 7.484, 6.545], [2.878, 0.002, 6.545], [4.318, 2.496, 6.545], [1.438, 4.159, 5.5], [2.878, 6.653, 5.5], [1.438, 9.148, 5.5], [2.878, 1.665, 5.5], [4.318, 4.159, 5.5], [5.758, 6.653, 5.5], [4.318, 9.148, 5.5], [5.758, 1.665, 5.5], [5.808, 8.459, 19.104], [5.794, 11.722, 18.87], [5.815, 15.054, 18.937], [2.928, 9.904, 18.969], [2.914, 13.163, 19.107], [2.925, 16.578, 18.85], [3.005, 7.002, 22.078], [2.99, 10.32, 22.058], [3.01, 13.734, 22.059], [5.885, 7.977, 22.06], [5.868, 11.403, 22.068], [5.887, 14.69, 22.062], [5.885, 8.772, 24.986], [5.885, 12.098, 24.986], [5.885, 15.424, 24.986], [3.005, 9.604, 24.986], [3.005, 12.929, 24.986], [3.005, 16.255, 24.986], [3.005, 7.11, 27.919], [3.005, 10.435, 27.919], [3.005, 13.761, 27.919], [5.885, 7.941, 27.919], [5.885, 11.267, 27.919], [5.885, 14.592, 27.919]]}, "structure_relaxed_by_DFT": {"cell_angstrom": [[5.76, 0.0, 0.0], [0.0, 9.977, 0.0], [0.0, 0.0, 33.419]], "elements": ["Al", "Al", "Al", "Al", "Al", "Al", "Al", "Al", "V", "V", "V", "V", "V", "V", "V", "V", "C", "C", "C", "C", "C", "C", "C", "C", "V", "V", "V", "V", "V", "V", "V", "V", "Al", "Al", "Al", "Al", "Al", "Al", "Al", "Al", "V", "V", "V", "V", "V", "V", "V", "V", "C", "C", "C", "C", "C", "C", "C", "C", "V", "V", "V", "V", "V", "V", "V", "V", "Sn", "Sn", "Sn", "Sn", "Sn", "Sn", "Sn", "Sn", "Sn", "Sn", "Sn", "Sn", "Sn", "Sn", "Sn", "Sn", "Sn", "Sn", "Sn", "Sn", "Sn", "Sn", "Sn", "Sn"], "positions_angstrom": [[0.004, 3.364, 16.356], [1.434, 5.813, 16.337], [0.005, 8.309, 16.334], [1.449, 0.82, 16.374], [2.885, 3.341, 16.329], [4.335, 5.816, 16.339], [2.884, 8.313, 16.356], [4.291, 0.814, 16.375], [1.439, 4.155, 14.247], [2.878, 6.648, 14.226], [1.444, 9.146, 14.253], [2.876, 1.659, 14.255], [4.323, 4.158, 14.247], [5.759, 6.65, 14.244], [4.317, 9.144, 14.252], [5.754, 1.661, 14.244], [5.76, 4.988, 13.118], [1.438, 7.484, 13.12], [5.759, -0.001, 13.128], [1.438, 2.492, 13.128], [2.88, 4.985, 13.119], [4.32, 7.483, 13.12], [2.88, 0.0, 13.124], [4.316, 2.493, 13.127], [-0.001, 3.324, 11.997], [1.439, 5.82, 11.993], [-0.001, 8.316, 11.998], [1.439, 0.831, 11.999], [2.878, 3.323, 12.0], [4.32, 5.82, 11.993], [2.879, 8.316, 11.995], [4.319, 0.831, 11.999], [1.44, 4.157, 9.853], [2.88, 6.651, 9.853], [1.44, 9.145, 9.853], [2.88, 1.663, 9.853], [4.32, 4.157, 9.853], [0.0, 6.651, 9.853], [4.32, 9.145, 9.853], [0.0, 1.663, 9.853], [5.758, 3.327, 7.694], [1.438, 5.821, 7.694], [5.758, 8.315, 7.694], [1.438, 0.833, 7.694], [2.878, 3.327, 7.694], [4.318, 5.821, 7.694], [2.878, 8.315, 7.694], [4.318, 0.833, 7.694], [5.758, 4.99, 6.545], [1.438, 7.484, 6.545], [5.758, 0.002, 6.545], [1.438, 2.496, 6.545], [2.878, 4.99, 6.545], [4.318, 7.484, 6.545], [2.878, 0.002, 6.545], [4.318, 2.496, 6.545], [1.438, 4.159, 5.5], [2.878, 6.653, 5.5], [1.438, 9.148, 5.5], [2.878, 1.665, 5.5], [4.318, 4.159, 5.5], [5.758, 6.653, 5.5], [4.318, 9.148, 5.5], [5.758, 1.665, 5.5], [5.839, 8.659, 19.058], [5.864, 11.864, 18.9], [5.829, 15.209, 18.861], [2.968, 9.798, 18.926], [2.98, 12.994, 19.044], [2.954, 16.498, 18.851], [2.985, 6.993, 21.865], [2.985, 10.357, 21.907], [2.996, 13.734, 21.896], [5.864, 7.972, 21.924], [5.866, 11.386, 21.893], [5.875, 14.688, 21.854], [5.866, 8.77, 24.812], [5.866, 12.095, 24.812], [5.866, 15.42, 24.812], [2.986, 9.601, 24.812], [2.986, 12.926, 24.812], [2.986, 16.252, 24.812], [2.986, 7.107, 27.746], [2.986, 10.432, 27.746], [2.986, 13.758, 27.746], [5.866, 7.938, 27.746], [5.866, 11.264, 27.746], [5.866, 14.589, 27.746]]}, "work_of_adhesion_is_capped": "The calculated work to part is larger than the metal's own work of cohesion, so the work of adhesion is the latter. The work to part is the interface's, and a margin of under about 0.1 J/m² doesn't settle which would break first.", "run_times": ["search of a film's placings with PET-MAD (88 atoms): 51 s on 16 vCPUs (AMD EPYC).", "r²SCAN+rVV10 relaxation of a slab, 5 runs (24 to 88 atoms): 58 to 244 s each on 16 vCPUs (AMD EPYC, Intel Xeon)."]}